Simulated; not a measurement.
{"formula": "GdCrO4", "space_group": "I4_122", "property": "band gap and magnetic moments under pressure", "method": {"name": "r²SCAN+U (U = 1 eV on Cr), from cells of slightly less and more volume with the shape and atoms relaxed, at 0 K", "program": "dft", "known_error": "In our tests of r²SCAN on nine mostly stiff crystals without moments, the gap's dE/d ln V was on average 1.0 eV from the measured one and its dE/dP 7 meV per GPa, though a soft crystal's error per GPa can be many times that, and those tests say nothing of a magnet's slopes."}, "notes": ["The remaining notes are on the crystal's structure and ground state.", "In our tests on oxides, the gap in r²SCAN with a U missed measured ones by 0.5 eV on average, and was about as often too wide as too narrow.", "r²SCAN+U can choose the wrong magnetic order, or give one to a crystal that really has none.", "With a U, an order of the d orbitals can distort a crystal far more than it really does."], "caution": "Some of these results are doubtful; see the notes after them.", "structure": {"cell": {"a": 7.195, "c": 6.306}, "sites": [["Gd", "4a", 0, 0, 0], ["Cr", "4b", 0, 0, 0.5], ["O", "16g", 0.0051, 0.6812, 0.9217]], "relaxed_in": "r²SCAN+U (U = 1 eV on Cr)", "starting_structure": "a measured one from the Crystallography Open Database"}, "values": {"gap_slope_with_pressure_meV_per_GPa": 1.8, "gap_slope_with_log_volume_eV": -0.24, "least_direct_gap_slope_with_log_volume_eV": 0.16, "log_moment_slope_with_log_volume": 0.06, "hydrostatic_bulk_modulus_GPa": 129}, "ground_state": {"method": "r²SCAN+U", "program": "dft", "energy_above_hull_meV_per_atom": 0, "band_gap_eV": 0.39, "magnetic_order": "ferromagnetic"}, "notes_on_the_results": {"notes": ["With 1% less and more volume (steps of 0.01 in ln V), and the shape and atoms relaxed, in the same magnetic order, the pressure changes by +1.33 and −1.26 GPa, which is a bulk modulus of 129 GPa. Each 1% of volume changes a by 0.41% and c by 0.18%.", "The r²SCAN+U gap changes by +2 meV when squeezed and by −2 meV when stretched, so dE/d ln V is −0.24 eV and dE/dP is 1.8 meV per GPa.", "The least direct gap changes by −2 meV when squeezed and by +1 meV when stretched, so its dE/d ln V is 0.16 eV and its dE/dP is −1.2 meV per GPa.", "The integral of the spin density's size, which is 1.38 μB per atom, changes by −0.06% when squeezed and by +0.06% when stretched, so d ln m/d ln V is 0.06. The net moment doesn't change.", "A slope of under 1 eV in the volume is within the method's error, so even its sign is unsure.", "The remaining notes are on the crystal's structure and ground state.", "The crystal's structure is within 0.1 Å of space group I4_1/amd.", "The crystal's relaxation began in space group I4_1/amd with 12 atoms in the primitive cell, and didn't keep that symmetry.", "Learned potentials relaxed some other structures of this formula and put them higher, and DFT didn't calculate them, so one may still be lower."]}, "run_times": {"this_property": ["r²SCAN+U relaxation in a fixed cell, 5 runs (12 atoms, 256 k-points, spin-polarised): from 17 s (1 step) to 42 s (4 steps) on 16 vCPUs (AMD EPYC), summing to 2.2 min.", "r²SCAN+U single point with band energies, 3 runs (12 atoms, 256 k-points, spin-polarised): from 15 s (bands at 41 k-points) to 18 s (bands at 42 k-points) on 16 vCPUs (AMD EPYC), summing to 50 s.", "Together these used 48 vCPU-minutes."]}}